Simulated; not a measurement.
{"formula": "Ca2HfVO6", "space_group": "C2/m", "property": "Bader charges", "method": {"name": "r²SCAN+U (U = 1 eV on V), with Bader's analysis of the density", "program": "our DFT code", "known_error": "In our tests on over 100 crystals, our DFT code's and VASP's mean charges of an element differed by 0.01 e in the median, and by about 0.3 e at most, in perchlorates, where our DFT code's match a calculation with all the electrons."}, "notes": ["A Bader charge is not an oxidation state: in a salt it's usually smaller, and in an alloy it also counts how the atoms share the space.", "Our own script averages the atoms' charges, and gives any maximum of the density on a bond between two like atoms of a non-metal or metalloid to those atoms.", "The values leave out spin–orbit coupling.", "The remaining notes are on the crystal's structure and ground state.", "r²SCAN+U can choose the wrong magnetic order, or give one to a crystal that really has none.", "A U can give moments to a compound with one d electron that really has none, as it does the metal SrVO₃, and VO₂, whose ions really pair."], "values": {"mean_charges_e": {"Ca": 1.61, "Hf": 2.65, "V": 2.25, "O": -1.35}, "mean_basin_volumes_Å3": {"Ca": 11.8, "Hf": 9.7, "V": 6.7, "O": 13.0}}, "structure": {"cell": {"a": 9.426, "b": 5.572, "c": 5.546, "beta": 125.71}, "sites": [["Ca", "4i", 0.2487, 0, 0.7293], ["Hf", "2a", 0, 0, 0], ["V", "2d", 0, 0.5, 0.5], ["O", "4i", 0.2641, 0, 0.1687], ["O", "8j", 0.0533, 0.255, 0.3095]], "relaxed_in": "r²SCAN+U (U = 1 eV on V)", "starting_structure": "a calculated one from the Alexandria database"}, "ground_state": {"method": "r²SCAN+U", "program": "our DFT code", "energy_above_hull_meV_per_atom": 40, "magnetic_order": "antiferromagnetic"}, "run_times": {"this_property": ["Our DFT code, r²SCAN+U single point with Bader charges (20 atoms, 192 k-points, spin-polarised): 89 s on 16 vCPUs (AMD EPYC)."]}}